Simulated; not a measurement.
{"step": "Ti(N(CH3)2)3(Cp)* → Ti(N(CH3)2)2(Cp)* + N(CH3)2*", "covered_by": "CH3*, 14 in the cell, or 7.7 a nm²", "abbreviations": {"Cp": "cyclopentadienyl, C5H5"}, "face": "C54-TiSi₂(111)", "about": "Part of a network of reactions for the thermal atomic layer deposition of TiSi2 on itself. The slab was cut from the crystal at rev-vdW-DF2's lattice (a = 4.805, b = 8.267, c = 8.541 Å), and is 6.9 Å thick, with its lowest 42% of atoms held and Si outermost. In rev-vdW-DF2 it had the lowest surface energy of 26 endings of 9 low-index faces that aren't polar, each in its smallest cell, at chemical potentials midway between those of the film's equilibria with its two neighbouring solids. In rev-vdW-DF2's tests of this slab with Cl, CO and an adatom, a finer k-mesh than the energies' moved an energy of adsorption by up to 0.01 eV (1.1%), a wider cell (where the site was the same) by 0.006 eV (0.5%), and more held layers by 0.04 eV (3.5%), where the percentages are of those energies' mean size. The film is taken to be this form of the crystal, though it may grow in another, or be amorphous.", "method": "Plane-wave PAW DFT in our DFT code. rev-vdW-DF2 made the structures and vibrations, from starts that learned potentials proposed, and r²SCAN+rVV10, optB88-vdW and RPBE are single points on those structures. optB88-vdW is close kin to rev-vdW-DF2, so their agreement shows little. RPBE has no dispersion, so it binds large fragments too weakly, to the slab and to each other. A star marks what is adsorbed. Energies are electronic, with no zero-point energy unless they say so. PET-MAD ran with D3 dispersion. The slab is Ti32Si64, with its lowest 40 atoms held, in a cell of 1.82 nm² by 30 Å, with a dipole correction. Its k-mesh is 2×2 shifted for structures and 2×2 shifted for energies, which are extrapolated from a Gaussian smearing of 0.2 eV. Each energy had a search for lower electronic states. rev-vdW-DF2's also tested for a magnet, and the other methods have spin only where it found one. In a bond or a structure the slab's atoms are marked (s) and the layer's (l), and z is from the slab's highest atom under the layer alone. Atoms count as bonded within 1.22 times the sum of their covalent radii plus 0.1 Å, and hollows of different stacking aren't told apart. Wavenumbers are with the slab held still, so by the reduced mass the stretch of a bond to one of its atoms is too low, by up to about half where that atom is much the lighter. The layer is held still too, so the stretch of a heavy atom's bond to one of its light atoms can be several times too low. The layer's copies are spectators, and whatever the equation names is added to them. Every structure has that same count, which stay whole on the slab but are arranged anew, and its energy is taken against the layer alone, as its own search arranged it, which needn't be the lowest way. What is added can squeeze the spectators into the rest of a small cell, which can cost more than on a wide face at this coverage. Only a metal atom that is added, bare or in a complex, may bond to spectators, and not if one of its ligands is their like. Any other bond to one counts as another species, and so as another step. Whether such a layer would form, or last at a process's temperature, isn't tested here. Each reactant and product is at its lowest found, in a cell of its own with the whole layer. But Ti(N(CH3)2)3(Cp)* was sought by landing the free molecule, so a lower form may lie behind a barrier. A path may pass through such a form, and the values still count from the given one.", "the_layer_alone_in_rev-vdW-DF2": {"copies_by_their_bonds": {"C to 1 Si": 12, "C to 1 Si; H to 1 Ti": 2}, "it_rebuilds_the_face": "It moves atoms of the slab by up to about 0.9 Å."}, "search": "The learned potential PET-MAD began 18 scans and 40 guesses with the bonds half made, tried tops in 96 further arrangements of the spectators, and refined the lowest. DFT tried 2 of its lowest paths, and a lower one may exist. Moves between sites, of the spectators too, are taken to be faster than the step.", "known_errors": ["Against 15 barriers of small molecules on Ru, Rh, Ir and NiAl, derived from measurements (three are those of functionals that match molecular beams, one of them RPBE), the mean absolute error was 0.41 eV (46% of the mean size) in rev-vdW-DF2, 0.50 (55%) in r²SCAN+rVV10, 0.35 (39%) in optB88-vdW and 0.16 (18%) in RPBE. On average rev-vdW-DF2 put the 7 from the gas 0.56 eV (77%) too low, the 5 splittings on the surface 0.29 eV (31%) too low and the 3 recombinations 0.28 eV (22%) too high. In rev-vdW-DF2, 29 differences between them of over 0.2 eV (0.87 on average) were 58% off, and 86% had the right sign. So rev-vdW-DF2 missed our pass mark (0.2 eV and 25%, with differences under 50% off and 85% right in sign). RPBE met it. Trends between faces are barely tested. No measured case had a halogen, a precursor or a large ligand, or was on Mo or a silicide.", "In all 26 whole reactions that were checked against tabulated enthalpies (of metal halides, carbonyls and RuO₄), all four methods put the way from the gaseous precursor to the film too far uphill, by a mean 1.6 to 1.9 eV a molecule (47% to 57% of the mean size). Their spread doesn't show this error, and how it's shared among the steps is unknown.", "That check is of clean faces. Among spectators only two values were checked, water's binding among O on Ru and CO's barrier to burning among O on Rh (with 0.44 of a layer, against the measured 0.5), and the mean absolute error was 0.18 eV (20% of the mean size) in rev-vdW-DF2, 0.33 (37%) in r²SCAN+rVV10, 0.18 (21%) in optB88-vdW and 0.27 (30%) in RPBE. These are too few for a pass.", "A lower arrangement may exist. A fragment that is no step's reactant has seldom had such a start.", "Of 161 random states and tops on covered faces, a search twice as long from another seed found one lower by over 0.1 eV for 29 (18%), by 1.12 eV at most, and only a higher one for 25. It found one for 1 of the 2 that had none.", "In 14 random cases with no spin in the narrower cells, VASP's r²SCAN+rVV10 gave the saddles' heights over their two ends within 0.008 eV of this program's on average (1.0% of their mean size), and 0.04 eV at worst."], "outcome": "The top is a saddle that was converged on DFT's forces, with a negative curvature along its mode. DFT relaxations from its two sides gave the structures before and after it. Those could stop at 0.05 eV/Å, so either may be a shelf and no true minimum.", "top_above_the_reactants_eV": {"covered": {"rev-vdW-DF2": 2.18, "r²SCAN+rVV10": 2.08, "optB88-vdW": 2.23, "RPBE": 3.32, "range": "1.24 eV, 51% of their mean size (0.15 eV without RPBE)"}, "clean": {"rev-vdW-DF2": 0.73, "r²SCAN+rVV10": 0.8, "optB88-vdW": 0.76, "RPBE": 0.64}}, "top_above_the_free_molecule_eV": {"covered": {"rev-vdW-DF2": 1.54, "r²SCAN+rVV10": 1.36, "optB88-vdW": 1.33, "RPBE": 3.92, "range": "2.59 eV, 127% of their mean size (0.21 eV without RPBE)", "signs": "agree"}, "clean": {"rev-vdW-DF2": -0.51, "r²SCAN+rVV10": -0.55, "optB88-vdW": -0.62, "RPBE": 1.12}}, "rise_of_the_top_from_the_clean_face_eV": {"rev-vdW-DF2": 2.04, "r²SCAN+rVV10": 1.91, "optB88-vdW": 1.95, "RPBE": 2.8, "range": "0.89 eV, 41% of their mean size (0.13 eV without RPBE)", "signs": "agree"}, "rates": {"about": "By transition-state theory, at kT/h over the highest in free energy of the top and the two sides, with no tunnelling, diffusion or count of equivalent paths. Where two fragments meet, a constant is per site, and is to be multiplied by both coverages. The adsorbate's atoms vibrate harmonically on a rigid slab, with imaginary modes and those under 50 cm⁻¹ raised to that, which understates the entropy of what is loosely bound. They leave out the layer's own vibrations and the entropy of its arrangements. The products apart have no energy here, so no rise to them is counted.", "°C": [200, 300, 400], "forward": {"rev-vdW-DF2_zero_point_change_to_the_top_eV": 0.01, "rev-vdW-DF2_prefactor_over_the_top_at_300_°C_per_s": "5.5e+11", "log10_rate_constant_per_s": {"rev-vdW-DF2": [-11.6, -7.5, -4.7], "r²SCAN+rVV10": [-10.6, -6.7, -4.0], "optB88-vdW": [-12.2, -8.0, -5.1], "RPBE": [-23.8, -17.6, -13.2], "range": [13.2, 10.9, 9.2], "range_without_RPBE": [1.6, 1.3, 1.1]}}, "from_the_gas": {"about": "Of an ideal gas that is trapped at every collision, and then either leaves or takes this step, on 15 sites a nm². It assumes a free way to where the path begins, which may be a ready hole in the layer, so the real chance may be orders of magnitude lower.", "collisions_per_site_and_s_at_10_Pa": [5200.0, 4700.0, 4300.0], "log10_chance_per_collision_if_the_way_in_is_free": {"rev-vdW-DF2": [-24.8, -21.7, -19.5], "r²SCAN+rVV10": [-22.9, -20.1, -18.1], "optB88-vdW": [-22.6, -19.9, -17.9], "RPBE": [-50.2, -42.7, -37.3], "range": [27.6, 22.8, 19.4], "range_without_RPBE": [2.2, 1.8, 1.6]}}}, "in_rev-vdW-DF2": {"apart": {"Ti(N(CH3)2)3(Cp)*": "it lies clear of the slab"}, "along_the_path": {"before": {"eV_against_the_top_on_the_structures_mesh": -1.65, "parting_Ti1–N6_Å": 1.95, "bonded": "it lies clear of the slab"}, "top": {"eV_against_the_top_on_the_structures_mesh": 0.0, "parting_Ti1–N6_Å": 3.29, "bonded": "N to 1 Si"}, "after": {"eV_against_the_top_on_the_structures_mesh": -0.6, "parting_Ti1–N6_Å": 4.94, "bonded": "N to 1 Si"}}, "at_the_top": {"bonds_to_the_slab_Å": {"N6–Si(s)": [1.84]}, "own_bonds_Å": {"C2–N6": 1.47, "N6–C7": 1.46, "Ti1–N15": 1.95, "C11–N15": 1.45, "N15–C16": 1.46, "Ti1–N24": 1.91, "C20–N24": 1.46, "N24–C25": 1.45, "Ti1–C29": 2.38, "Ti1–C31": 2.36, "C29–C31": 1.42, "Ti1–C33": 2.34, "C31–C33": 1.42, "Ti1–C35": 2.37, "C33–C35": 1.42, "Ti1–C37": 2.37, "C29–C37": 1.42, "C35–C37": 1.42}, "bader_charge_e": -0.43, "bader_charges_e": {"Ti1": 1.72, "C2": 0.31, "N6": -1.35, "C7": 0.31, "C11": 0.34, "N15": -1.12, "C16": 0.34, "C20": 0.3, "N24": -1.11, "C25": 0.36, "C29": -0.14, "C31": -0.14, "C33": -0.15, "C35": -0.13, "C37": -0.16}, "work_function_eV": {"the_layer_alone": 3.83, "with_it": 3.05}, "moment_of_the_cell_μB": 0.56, "wavenumbers_cm-1": "63i 42 49 55 66 75 86 87 101 117 132 136 144 156 162 164 193 196 219 233 255 264 271 275 283 294 298 327 336 338 351 366 398 496 546 571 600 601 780 791 794 829 834 876 883 912 918 946 1014 1015 1034 1035 1040 1052 1059 1059 1065 1076 1102 1108 1114 1124 1126 1146 1154 1200 1226 1240 1254 1356 1365 1371 1384 1389 1394 1400 1409 1413 1418 1425 1425 1429 1433 1436 1439 1442 1445 1445 1457 1458 1465 2803 2858 2860 2866 2872 2875 2888 2889 2897 2917 2923 2955 2968 2999 3025 3029 3038 3042 3099 3129 3138 3145 3152", "to_the_nearest_spectators_Å": ["H3–H(l) 2.05", "H10–H(l) 2.05", "H23–H(l) 2.13"], "structure_Å": "Ti1 0.00 0.00 4.34; C2 1.35 -2.46 2.09; H3 2.20 -1.80 2.27; H4 1.06 -2.91 3.06; H5 1.68 -3.29 1.43; N6 0.23 -1.70 1.53; C7 -1.04 -2.37 1.79; H8 -1.15 -3.34 1.24; H9 -1.16 -2.59 2.87; H10 -1.86 -1.72 1.46; C11 1.46 -2.34 5.67; H12 1.34 -3.42 5.45; H13 1.76 -2.26 6.74; H14 2.29 -1.97 5.05; N15 0.23 -1.61 5.41; C16 -0.83 -2.15 6.25; H17 -1.06 -3.20 5.97; H18 -1.75 -1.57 6.16; H19 -0.53 -2.15 7.31; C20 -2.72 -0.24 4.24; H21 -2.24 -1.19 3.92; H22 -3.35 -0.48 5.12; H23 -3.39 0.07 3.42; N24 -1.73 0.78 4.54; C25 -2.35 2.04 4.89; H26 -2.96 1.94 5.81; H27 -1.59 2.82 5.07; H28 -3.03 2.39 4.09; C29 2.30 0.46 3.94; H30 3.00 -0.34 3.72; C31 1.97 0.94 5.24; H32 2.36 0.56 6.18; C33 1.01 1.98 5.08; H34 0.56 2.54 5.89; C35 0.77 2.14 3.69; H36 0.06 2.84 3.25; C37 1.54 1.19 2.99; H38 1.56 1.03 1.91; Si(s) 0.46 -1.22 -0.23; H(l) 3.84 -2.46 1.23; H(l) -3.85 -1.75 1.99; H(l) -3.71 0.76 1.43"}}, "notes": ["Ti(N(CH3)2)3(Cp)* is bound differently on the clean face (N to 1 Si), so the two faces' values are of unlike states.", "In RPBE the reactant lies above the free molecule at this structure, so barriers and rates from that state mean little there."], "doubts": ["Some of these results are doubtful; see the notes after them."], "notes_on_the_results": {"doubts": ["Ti(N(CH3)2)3(Cp)*, with the layer, moves an atom of the slab by about 0.87 Å, so it doesn't simply lie on the face as that was cut.", "In rev-vdW-DF2 1 of 4 starts of Ti(N(CH3)2)3(Cp)* didn't stay as they were. The lowest of those moved an atom of the surface by 1.9 Å, 0.11 eV below the given state, which may be short-lived.", "The top, with the layer, moves an atom of the slab by about 1.54 Å, so it doesn't simply lie on the face as that was cut."]}, "run_times": ["a search for a fragment's layers with the learned potential PET-MAD (224 atoms): 9,991 s on 16 vCPUs (Intel Xeon).", "anneals by molecular dynamics, and relaxations with a learned potential, and not DFT (152 atoms): 114 s on one shared H100.", "relaxations with a learned potential, and not DFT (152 atoms): 2 s on one shared H100.", "rev-vdW-DF2 relaxation of a slab in our DFT code, 5 runs (152 atoms): 168 to 509 s each on 16 vCPUs (AMD EPYC, Intel Xeon).", "rev-vdW-DF2 single point on a slab in our DFT code, with a search for lower electronic states, 4 runs (152 to 190 atoms): 41 to 846 s each on 16 vCPUs (AMD EPYC, Intel Xeon).", "a search for a fragment's poses with the learned potential PET-MAD (134 atoms): 1,696 s on 16 vCPUs (AMD EPYC).", "a search for a step's saddles with the learned potential PET-MAD, 2 runs (134 to 190 atoms): 3,873 to 8,038 s each on 16 vCPUs (AMD EPYC, Intel Xeon).", "a search for a fragment's poses among spectators with the learned potential PET-MAD (190 atoms): 2,987 s on 16 vCPUs (Intel Xeon).", "rev-vdW-DF2 search for a saddle and its ends in our DFT code, with the learned potential PET-MAD choosing the steps (190 atoms): 6,694 s on 16 vCPUs (Intel Xeon).", "r²SCAN+rVV10 single point on a slab in our DFT code, with a search for lower electronic states, 2 runs (152 to 190 atoms): 154 to 659 s each on 16 vCPUs (AMD EPYC, Intel Xeon).", "optB88-vdW single point on a slab in our DFT code, with a search for lower electronic states, 2 runs (152 to 190 atoms): 95 to 411 s each on 16 vCPUs (Intel Xeon).", "RPBE single point on a slab in our DFT code, with a search for lower electronic states, 2 runs (152 to 190 atoms): 78 to 256 s each on 16 vCPUs (Intel Xeon).", "rev-vdW-DF2 force constants of an adsorbate by finite differences in our DFT code, 7 runs (190 atoms): 1,869 to 2,912 s each on 16 vCPUs (Intel Xeon)."]}